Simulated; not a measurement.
{"material": "A free film of polar orthorhombic (Pca2₁) HfO2 with (100) faces, 6 layers of cations thick, in a 1×2 cell, at its crystal's own lattice, bare, doped with 1 × (2 Gd for Hf and 1 O vacancy) in the cell", "series": ["A free film of HfO2, 6 layers of cations thick, with 4 in each, at its crystal's own lattice, doped with 1 × (2 Gd for Hf and 1 O vacancy) in the cell. What changes is the phase and its face.", "A free film of polar orthorhombic (Pca2₁) HfO2 with (100) faces, 6 layers of cations thick, in a 1×2 cell, at its crystal's own lattice, bare, doped with 1 × (a dopant's neutral group) in the cell. What changes is the dopant.", "A free film of a compound in the phase polar orthorhombic (Pca2₁) with (100) faces, 6 layers of cations thick, in a 1×2 cell, at its crystal's own lattice, bare, doped with 1 × (2 Gd for the host's cation and 1 O vacancy) in the cell. What changes is the compound."], "method": "Plane-wave PAW DFT in VASP 6.6.1, with static nuclei and a 600 eV cutoff, on a neutral periodic film of Hf22Gd2O47 with 14 Å of vacuum and a dipole correction. It was cut from the crystal's r²SCAN+rVV10 structure (indexed on a cell of 5.225, 5.015 and 5.038 Å at 90.0°, 90.0° and 90.0°), with a face of 5.015 × 10.076 Å at 90.0°. The 4f shell of Gd is held in the core. Energies are on a 2×1 k-mesh that is shifted off Γ. Levels are on a 2×1 one with Γ, which can miss a band's edge, and so are HSE06's energies, as differences from r²SCAN+rVV10's. One-shot HSE06 is HSE06's energy and levels on r²SCAN+rVV10's orbitals, without self-consistency. There is no vibrational energy, substrate or electrode. The cell has 24 cation sites, 4 in each layer, so the dopants aren't dilute. At each depth the learned potential PET-MAD, with an electrostatic term of ours, searched their sites and surroundings, from the undoped film's r²SCAN+rVV10 structure. The dopants stay in the named layers of cations, or for an anion beside them, and anything that only balances their charge may lie about a layer further. The middle is only 2 layers under a face's, so it isn't the bulk. It is both central layers, which dopants may share, so the sign of the vacuum's step there can depend on which the search took. r²SCAN+rVV10 relaxed the lowest few, with every atom free and steps from PET-MAD, and the other functionals' values are single points on the lowest that keeps the phase, or failing that the lowest. For the solution energy the undoped film takes up 2 cations of bixbyite Gd2O3 and gives off 2 cations of monoclinic HfO2. By our own mark, a doped film keeps its phase if the bonds of the half of its cations that lie furthest from the dopants are, as vectors, within 0.16 Å of the undoped film's on average.", "known_errors": ["r²SCAN+rVV10's segregation energies, against 4 estimated from annealed surfaces (Y in ZrO2 and Al2O3, Ca in MgO and Mg in Al2O3): 143% off on average (our mark is 50%), and 3 are too large in size; 4 of 4 have the right sign. This missed our marks. Their trends across dopants, and the solution energies, are unchecked.", "The crystals' ionisation energies in HSE06, one-shot or self-consistent, against 9 from photoemission on oxides and GaN: 7% off on average (our mark is 10%), and 3 are too large in size; the changes between them are 71% off (mark 50%), and 24 of 27 go the right way. This missed our marks.", "A search with twice the effort, from another seed, found a lower form, by over 0.05 eV a cell, in 3 of 35 of the dopants' depths that keep their phase. The largest gain was 1.05 eV a cell, or 70% of their mean solution energy.", "In PBEsol, Quantum ESPRESSO's energies for each area differ from VASP's by 1.1% on average, in 82 of our bare films.", "On average over the 348 of our bare HfO2 films that had both, one-shot HSE06 differs from self-consistent HSE06 by 0.3% in the energy for each area, +0.05 eV (+0.6%) in the ionisation energy and +0.13 eV (+2.5%) in the gap.", "Another code, our DFT code, with its own PAW files, puts the polar, antipolar and tetragonal crystals' r²SCAN+rVV10 energies over the monoclinic's within 2.1 meV per cation of VASP's, and within 3.5%.", "A dopant's own empty level may be further off. One-shot gaps are wider than self-consistent ones by 10% in TiO2, 32% in CeO2, and within 5% of them in our other compounds that had both.", "A doped film often has several nearly tied forms, and which is lowest can change the vacuum's step by 1 eV, or as much as its whole size."], "doubts": ["Some of these results are doubtful; see the notes after them."], "thickness_at_the_crystal's_density_nm": 1.57, "segregation_energy_eV_per_Gd": {"about": "The film's energy with the dopants there, over that with them in its middle.", "in the top layer": {"r²SCAN+rVV10": -0.782, "r²SCAN": -0.709, "PBEsol": -0.678, "LDA": -0.735, "one-shot HSE06": -0.622, "methods_agree_on_the_sign": "yes"}, "in the second layer": {"r²SCAN+rVV10": -0.737, "r²SCAN": -0.742, "PBEsol": -0.747, "LDA": -0.746, "one-shot HSE06": -0.757, "methods_agree_on_the_sign": "yes"}}, "about_the_edges": "Against the vacuum beside each face. The film's own edges are its last filled and first empty levels, wherever in the film they lie.", "the_undoped_film's_own_edges_eV": {"r²SCAN+rVV10": {"top": {"ionisation_energy": 7.66, "electron_affinity": 3.38}, "bottom": {"ionisation_energy": 7.66, "electron_affinity": 3.38}, "gap": 4.29}, "one-shot HSE06": {"top": {"ionisation_energy": 8.44, "electron_affinity": 2.91}, "bottom": {"ionisation_energy": 8.43, "electron_affinity": 2.9}, "gap": 5.53}}, "about_the_sites": "Coordinations are Hoppe's effective ones, with their weighted bond lengths, and charges are Bader's. A vacancy's place is the undoped film's O site that is left over when the others are paired with the doped film's anions. Those often move so that two or more sites share the vacancy, and another of them, a few Å away, could then as well have been given.", "with_the_dopants": {"in the top layer": {"search": "PET-MAD relaxed 808 starts, of which 91 left the phase, and r²SCAN+rVV10 relaxed 4. Of PET-MAD's starts, 12 came from the forms that like dopants or hosts take. The others ended -0.40 (out of the phase), +0.03 and +0.05 eV from this one.", "r²SCAN+rVV10_change_in_the_bonds_far_from_them_A": 0.01, "that_change_in_each_layer_from_the_top_A": [0.84, 0.24, 0.07, 0.02, 0.01, 0.0], "solution_energy_eV_per_Gd": {"r²SCAN+rVV10": -0.018, "r²SCAN": 0.062, "PBEsol": -0.014, "LDA": -0.151, "one-shot HSE06": 0.101, "methods_agree_on_the_sign": "no"}, "change_from_the_undoped_film_in_the_top's_vacuum_over_the_bottom's_eV": {"r²SCAN+rVV10": -1.0, "r²SCAN": -1.01, "PBEsol": -0.96, "LDA": -0.96}, "the_film's_own_edges_eV": {"r²SCAN+rVV10": {"top": {"ionisation_energy": 6.68, "electron_affinity": 2.61}, "bottom": {"ionisation_energy": 7.67, "electron_affinity": 3.6}, "gap": 4.07}, "one-shot HSE06": {"top": {"ionisation_energy": 7.45, "electron_affinity": 2.4}, "bottom": {"ionisation_energy": 8.45, "electron_affinity": 3.39}, "gap": 5.05}}, "r²SCAN+rVV10_sites": [{"what": "Gd", "depth_under_the_top_layer_A": 0.09, "coordination": 5.1, "bond_A": 2.253, "bader_charge_e": 2.09}, {"what": "Gd", "depth_under_the_top_layer_A": -0.23, "distances_to_those_before_A": [4.14], "coordination": 4.0, "bond_A": 2.198, "bader_charge_e": 2.09}, {"what": "O vacancy", "depth_under_the_top_layer_A": -1.06, "distances_to_those_before_A": [2.08, 2.56]}]}, "in the second layer": {"search": "PET-MAD relaxed 808 starts, of which 87 left the phase, and r²SCAN+rVV10 relaxed 4. Of PET-MAD's starts, 12 came from the forms that like dopants or hosts take. The others ended +1.03, +1.14 and +1.45 eV from this one.", "r²SCAN+rVV10_change_in_the_bonds_far_from_them_A": 0.02, "that_change_in_each_layer_from_the_top_A": [0.98, 0.52, 0.1, 0.03, 0.01, 0.01], "solution_energy_eV_per_Gd": {"r²SCAN+rVV10": 0.028, "r²SCAN": 0.029, "PBEsol": -0.083, "LDA": -0.162, "one-shot HSE06": -0.034, "methods_agree_on_the_sign": "too close to tell"}, "change_from_the_undoped_film_in_the_top's_vacuum_over_the_bottom's_eV": {"r²SCAN+rVV10": -0.08, "r²SCAN": -0.08, "PBEsol": -0.08, "LDA": -0.07}, "the_film's_own_edges_eV": {"r²SCAN+rVV10": {"top": {"ionisation_energy": 7.6, "electron_affinity": 3.29}, "bottom": {"ionisation_energy": 7.67, "electron_affinity": 3.37}, "gap": 4.3}, "one-shot HSE06": {"top": {"ionisation_energy": 8.37, "electron_affinity": 2.82}, "bottom": {"ionisation_energy": 8.45, "electron_affinity": 2.89}, "gap": 5.55}}, "r²SCAN+rVV10_sites": [{"what": "Gd", "depth_under_the_top_layer_A": 2.39, "coordination": 6.6, "bond_A": 2.312, "bader_charge_e": 2.16}, {"what": "Gd", "depth_under_the_top_layer_A": 2.57, "distances_to_those_before_A": [4.72], "coordination": 5.5, "bond_A": 2.282, "bader_charge_e": 2.1}, {"what": "O vacancy", "depth_under_the_top_layer_A": 1.11, "distances_to_those_before_A": [4.18, 2.37]}]}, "in the middle": {"search": "PET-MAD relaxed 903 starts, of which 363 left the phase, and r²SCAN+rVV10 relaxed 4. Of PET-MAD's starts, 15 came from the forms that like dopants or hosts take. The others ended -0.44 (out of the phase), +0.03 and +0.11 eV from this one.", "r²SCAN+rVV10_change_in_the_bonds_far_from_them_A": 0.12, "that_change_in_each_layer_from_the_top_A": [0.02, 0.05, 0.12, 0.35, 0.38, 0.32], "solution_energy_eV_per_Gd": {"r²SCAN+rVV10": 0.765, "r²SCAN": 0.771, "PBEsol": 0.664, "LDA": 0.584, "one-shot HSE06": 0.723, "methods_agree_on_the_sign": "yes"}, "change_from_the_undoped_film_in_the_top's_vacuum_over_the_bottom's_eV": {"r²SCAN+rVV10": 0.44, "r²SCAN": 0.44, "PBEsol": 0.4, "LDA": 0.39}, "the_film's_own_edges_eV": {"r²SCAN+rVV10": {"top": {"ionisation_energy": 7.67, "electron_affinity": 3.83}, "bottom": {"ionisation_energy": 7.23, "electron_affinity": 3.39}, "gap": 3.84}, "one-shot HSE06": {"top": {"ionisation_energy": 8.44, "electron_affinity": 3.4}, "bottom": {"ionisation_energy": 8.0, "electron_affinity": 2.96}, "gap": 5.04}}, "r²SCAN+rVV10_sites": [{"what": "Gd", "depth_under_the_top_layer_A": 7.9, "coordination": 6.2, "bond_A": 2.266, "bader_charge_e": 2.09}, {"what": "Gd", "depth_under_the_top_layer_A": 7.83, "distances_to_those_before_A": [3.66], "coordination": 5.7, "bond_A": 2.243, "bader_charge_e": 2.06}, {"what": "O vacancy", "depth_under_the_top_layer_A": 9.09, "distances_to_those_before_A": [2.34, 2.09]}]}}, "r²SCAN+rVV10_structure_with_the_dopants_in_the_top_layer": {"cell_A": [[5.015, 0.0, 0.0], [0.0, 10.076, 0.0], [0.0, 0.0, 29.4]], "fractional_positions": {"O": "0.8788 0.7764 0.7616; 0.3741 0.2637 0.7571; 0.3870 0.9422 0.7478; 0.8913 0.0912 0.7123; 0.9258 0.5481 0.7033; 0.5106 0.7580 0.6787; 0.4649 0.4955 0.6742; 0.4542 0.2404 0.6705; 0.0029 0.8030 0.6682; 0.5069 0.0032 0.6654; 0.9471 0.3016 0.6558; 0.0863 0.0477 0.6104; 0.0805 0.5586 0.6098; 0.5740 0.7465 0.5915; 0.5507 0.2505 0.5863; 0.5500 0.4978 0.5841; 0.5503 0.9987 0.5801; 0.0909 0.8034 0.5678; 0.0731 0.2979 0.5670; 0.9494 0.5516 0.5191; 0.9459 0.0496 0.5183; 0.4760 0.7466 0.5023; 0.4705 0.2467 0.5004; 0.4785 0.4969 0.4935; 0.4795 0.9963 0.4925; 0.9489 0.7986 0.4779; 0.9449 0.2996 0.4774; 0.0779 0.5475 0.4289; 0.0780 0.0469 0.4285; 0.5510 0.7463 0.4139; 0.5505 0.2464 0.4130; 0.5457 0.4955 0.4023; 0.5459 0.9955 0.4019; 0.0767 0.7943 0.3890; 0.0763 0.2943 0.3888; 0.9625 0.5374 0.3379; 0.9625 0.0371 0.3376; 0.4887 0.7447 0.3266; 0.4880 0.2447 0.3262; 0.4933 0.4930 0.3082; 0.4933 0.9931 0.3080; 0.9693 0.7790 0.3001; 0.9690 0.2790 0.3000; 0.0199 0.5082 0.2453; 0.0199 0.0080 0.2451; 0.5086 0.7406 0.2386; 0.5086 0.2407 0.2384", "Gd": "0.2105 0.6854 0.7283; 0.7155 0.3579 0.7176", "Hf": "0.2863 0.1153 0.7188; 0.7342 0.8961 0.7173; 0.7439 0.6172 0.6440; 0.7476 0.1354 0.6317; 0.2784 0.3767 0.6256; 0.3018 0.8702 0.6251; 0.2820 0.6234 0.5497; 0.2783 0.1224 0.5469; 0.7510 0.8697 0.5367; 0.7440 0.3737 0.5358; 0.7488 0.6222 0.4591; 0.7473 0.1219 0.4582; 0.2815 0.8706 0.4475; 0.2803 0.3708 0.4472; 0.2756 0.6224 0.3690; 0.2757 0.1223 0.3686; 0.7517 0.8702 0.3581; 0.7505 0.3702 0.3581; 0.7553 0.6245 0.2766; 0.7552 0.1246 0.2763; 0.2723 0.3674 0.2703; 0.2720 0.8675 0.2703"}}, "notes_on_the_results": {"doubts": ["The film with the dopants in the top layer is only metastable. Another, in which the bonds far from them change by 0.38 Å, lies 0.40 eV a cell lower in r²SCAN+rVV10. No barrier towards the lower film was calculated, so this one may only rest on a shoulder on the way there.", "PET-MAD hasn't shown that the film with the dopants in the second layer returns to its phase with the host's own atoms put back, so its values may include a lasting rearrangement of the host.", "The film with the dopants in the middle is only metastable. Another, in which the bonds far from them change by 0.33 Å, lies 0.44 eV a cell lower in r²SCAN+rVV10. No barrier towards the lower film was calculated, so this one may only rest on a shoulder on the way there.", "With the dopants in the middle, the bonds of a face's layer change by 0.32 Å, though the film passes our mark, so the values that count from it include that rearrangement.", "The undoped film may have such a lower form too, whether or not its own record has found one, so this doesn't show that the dopants cause it."]}, "run_times": ["a crystal's r²SCAN+rVV10 relaxation in VASP, with steps from PET-MAD (12 atoms): 430 s on 8 vCPUs (AMD EPYC).", "a search of the faces with the learned potential PET-MAD, 4 runs (36 to 72 atoms): 100 to 260 s each on 16 vCPUs (AMD EPYC, Intel Xeon).", "a film's r²SCAN+rVV10 relaxation in VASP, with steps from PET-MAD, 16 runs (36 to 72 atoms): 702 to 1,770 s each on 16 vCPUs (AMD EPYC, Intel Xeon).", "a search of the dopants' sites with the learned potential PET-MAD, 12 runs (71 atoms): 312 to 629 s each on 32 vCPUs (AMD EPYC, Intel Xeon).", "a search of the dopants' sites with the learned potential PET-MAD, 9 runs (71 atoms): 29 to 131 s each on 8 vCPUs (AMD EPYC, Intel Xeon).", "a film's single points in VASP, in r²SCAN+rVV10, r²SCAN, PBEsol and the LDA, with Bader's charges by critic2, 4 runs (71 to 72 atoms): 1,212 to 1,586 s each on 16 vCPUs (AMD EPYC).", "a film's one-shot HSE06 single point in VASP, after one in r²SCAN+rVV10, 4 runs (71 to 72 atoms): 765 to 1,154 s each on 16 vCPUs (AMD EPYC, Intel Xeon).", "a crystal's single points in VASP, in r²SCAN+rVV10, r²SCAN, PBEsol and the LDA, with Bader's charges by critic2 (24 atoms): 468 s on 8 vCPUs (AMD EPYC).", "a crystal's one-shot HSE06 single point in VASP, after one in r²SCAN+rVV10, 2 runs (12 to 24 atoms): 135 to 284 s each on 8 vCPUs (AMD EPYC).", "a crystal's r²SCAN+rVV10 relaxation in VASP, with steps from PET-MAD (40 atoms): 1,020 s on 32 vCPUs (Intel Xeon).", "a crystal's single points in VASP, in r²SCAN+rVV10, r²SCAN, PBEsol and the LDA, with Bader's charges by critic2 (40 atoms): 700 s on 32 vCPUs (AMD EPYC).", "a crystal's one-shot HSE06 single point in VASP, after one in r²SCAN+rVV10 (40 atoms): 790 s on 16 vCPUs (AMD EPYC).", "a crystal's r²SCAN+rVV10 relaxation in VASP, with steps from PET-MAD (12 atoms): 473 s on 16 vCPUs (AMD EPYC).", "a crystal's single points in VASP, in r²SCAN+rVV10, r²SCAN, PBEsol and the LDA, with Bader's charges by critic2 (12 atoms): 176 s on 16 vCPUs (AMD EPYC)."]}